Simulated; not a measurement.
{"title": "Ga(C₂H₅)₃(g) → Ga(C₂H₅)₂* + C₂H₅*, at a threefold atom at the trench's edge and the dimer atom that it bears (bare In and bare As) on InAs(001)-β2(2×4)", "sort": "dissociative adsorption", "process": "epitaxy on InAs from the vapour, or its doping, pretreatment or contamination", "equation": "Ga(C₂H₅)₃(g) → Ga(C₂H₅)₂* + C₂H₅*", "surface": "InAs(001)-β2(2×4): two As dimers on top and one in a trench. It is clean. The site is a threefold atom at the trench's edge and the dimer atom that it bears (In and As), which are bare. In the equation, * marks a group on the surface.", "molecules": ["triethylgallium"], "series": [{"series": "dissociative adsorption, as the crystal changes (reaction: Ga(C₂H₅)₃(g) → Ga(C₂H₅)₂* + C₂H₅*; face: (001)-β2(2×4); cover of the other sites: none; site: a threefold atom at the trench's edge and the dimer atom that it bears)", "what_changes": "the crystal", "here": "InAs, at a threefold atom at the trench's edge and the dimer atom that it bears (bare In and bare As)"}, {"series": "dissociative adsorption, as the reaction changes (crystal: InAs; face: (001)-β2(2×4); cover of the other sites: none; at a threefold atom at the trench's edge and the dimer atom that it bears (bare In and bare As))", "what_changes": "the reaction", "here": "Ga(C₂H₅)₃(g) → Ga(C₂H₅)₂* + C₂H₅*"}, {"series": "dissociative adsorption, as the site changes (reaction: Ga(C₂H₅)₃(g) → Ga(C₂H₅)₂* + C₂H₅*; crystal: InAs; face: (001)-β2(2×4); cover of the other sites: none)", "what_changes": "the site", "here": "at a threefold atom at the trench's edge and the dimer atom that it bears (bare In and bare As)"}], "method": {"slab": "The slab has 7 atomic layers, and was built at the bulk's r²SCAN+rVV10 lattice constants. Its lowest two layers are held, as is the underside's ending of H on three dangling bonds in four. The top's reconstruction and cover were chosen, and weren't tested against others. For this record DFT relaxed all but the 56 held atoms of the slab's 124 (In₄₄As₅₆H₂₄), in a periodic cell of 17.20 by 17.20 Å at 90° (2.96 nm²) that is 27.5 Å high.", "dft": "Plane-wave PAW DFT in our DFT code, with a cutoff of 510 eV (around which the plane waves fade out), the single k-point (0.25, 0.25), Gaussian smearing of 0.02 eV and a dipole correction. Each gas is one molecule in a box, at the same cutoff. Structures were converged on r²SCAN+rVV10's own forces, to 0.03 eV/Å unless a doubt says otherwise, by our optimiser, in which a learned potential only chooses the next point. Each energy is then a single point with a search for lower electronic states, magnetic ones included. The values in HSE06-D3(BJ), rev-vdW-DF2 and RPBE are such single points on r²SCAN+rVV10's structures, and not those methods' own minima or saddles. RPBE has no dispersion term, so can put a state that dispersion binds, as it does a large adsorbed molecule, far too high.", "search": "Paths were searched with the potential PET-MAD (PET-MAD-S 1.6, learned from r²SCAN without spin), with D3(BJ) added. From 2 choices of reacting atoms it relaxed 112 poses with the bonds half made, tried to climb from 16 of them to saddles, and drove the bonds from 10 other starts, and found 20 paths, repeats included. The choices were of these sorts: Ga(C₂H₅)₂ goes to the In atom and C₂H₅ to the As atom; Ga(C₂H₅)₂ goes to the As atom and C₂H₅ to the In atom. 3 of the lowest paths were then tried in DFT. The record gives one that runs downhill from the gas if there is one, and otherwise the lowest, preferring those without side reactions. Each saddle has a negative curvature in DFT, and was followed down on both sides. A lower path, or another reaction altogether, may exist. Any barrier between the gas and the path's start wasn't searched for in DFT.", "zero_point_terms": "They are harmonic, from the vibrations of 20 atoms at and around the reacting bonds, with all the others held. Each is for r²SCAN+rVV10's own states, and needn't suit a method whose value is between others. None is given for a value whose free molecule isn't wholly among those atoms.", "warnings": "The optimiser's points go through the program's interface for dynamics, which can warn of a trajectory's energy whenever the search jumps to an unrelated structure. A real change of electronic state at a given structure shows against its single point, and is then listed as a doubt."}, "known_errors": ["This sort of step missed our check against measurements. Against 3 measured activation energies of hydrides' and HCl's sticking on Si(001) and Ge(001), with zero-point terms added and the lowest of our mechanisms for each, r²SCAN+rVV10 was off by 0.33 eV on average (98% of their mean size), and too low in each. On the same structures the error was 0.26 eV (77%) in HSE06-D3(BJ), 0.21 eV (62%) in rev-vdW-DF2, 0.19 eV (57%) in RPBE. An apparent activation energy of sticking is only a rough measure of the saddle's energy from the gas.", "In 94 random steps of this kind, a second search with two to four times the tries found a path more than 0.1 eV lower, or one with no barrier, in 6, where barriers averaged 1.0 eV. Six slower ones hadn't ended, and neither search can find a mechanism that wasn't among its routes.", "On our structures, mostly of non-metals, VASP's single points repeated 133 of r²SCAN+rVV10's barriers to 0.008 eV on average (1% of their mean size), and 159 reaction energies to 0.012 eV (1%). A finer k-mesh moved such values by under 0.01 eV on average (under 1%), and by 0.17 eV at most.", "Energies are electronic ones, extrapolated to no smearing, with no zero-point, thermal or entropy terms and no spin–orbit coupling. They hold for this slab and coverage, and the slab's size wasn't varied for this case."], "reacting_bonds": {"site_and_mechanism": "Ga(C₂H₅)₂ goes to the As atom and C₂H₅ to the In atom", "bonds_to_form": ["Ga125–As4", "C126–In14"], "bonds_to_break": ["Ga125–C126"]}, "outcome": "One saddle was found on the path.", "values": [{"quantity": "barrier", "definition": "The energy of the saddle less that of the path's start.", "eV": {"r²SCAN+rVV10": 0.01, "HSE06-D3(BJ)": 0.0, "rev-vdW-DF2": 0.03, "RPBE": 0.02}, "agreement": "The slab's 3 methods with dispersion span 0.03 eV.", "zero_point_term_to_add_eV": {"r²SCAN+rVV10": 0.0}}, {"quantity": "saddle's energy from the gas", "definition": "The energy of the saddle less that of the reactants apart. It's negative where the saddle lies below the gas's level.", "eV": {"r²SCAN+rVV10": -1.03, "HSE06-D3(BJ)": -1.2, "rev-vdW-DF2": -0.74, "RPBE": 0.41}, "agreement": "The slab's 3 methods with dispersion agree on the sign, and span 0.46 eV, or 45% of r²SCAN+rVV10's value. RPBE, without dispersion, has the opposite sign to r²SCAN+rVV10."}, {"quantity": "reverse barrier", "definition": "The energy of the saddle less that of the path's end.", "eV": {"r²SCAN+rVV10": 0.37, "HSE06-D3(BJ)": 0.46, "rev-vdW-DF2": 0.39, "RPBE": 0.52}, "agreement": "The slab's 3 methods with dispersion span 0.09 eV, or 24% of r²SCAN+rVV10's value.", "zero_point_term_to_add_eV": {"r²SCAN+rVV10": -0.01}}, {"quantity": "largest rise", "definition": "Each method's own largest rise from one state to a later one, between the reactants and the products, among the states that it calculated. In r²SCAN+rVV10 it's from the path's start to the saddle.", "eV": {"r²SCAN+rVV10": 0.01, "HSE06-D3(BJ)": 0.0, "rev-vdW-DF2": 0.03, "RPBE": 0.41}, "agreement": "The slab's 3 methods with dispersion span 0.03 eV.", "zero_point_term_to_add_eV": {"r²SCAN+rVV10": 0.0}}, {"quantity": "adsorption energy", "definition": "The energy of the path's start less that of the reactants apart. It's negative where the gas binds, before it reacts. Only places near the reacting sites were searched.", "eV": {"r²SCAN+rVV10": -1.05, "HSE06-D3(BJ)": -1.19, "rev-vdW-DF2": -0.76, "RPBE": 0.39}, "agreement": "The slab's 3 methods with dispersion agree on the sign, and span 0.43 eV, or 41% of r²SCAN+rVV10's value. RPBE, without dispersion, has the opposite sign to r²SCAN+rVV10."}, {"quantity": "reaction energy", "definition": "The energy of the path's end less that of the reactants apart. It's negative where the step releases energy. The product is the minimum in which this path ends, and may not be the lowest.", "eV": {"r²SCAN+rVV10": -1.4, "HSE06-D3(BJ)": -1.65, "rev-vdW-DF2": -1.12, "RPBE": -0.11}, "agreement": "The slab's 3 methods with dispersion agree on the sign, and span 0.53 eV, or 38% of r²SCAN+rVV10's value. RPBE, without dispersion, has the same sign as r²SCAN+rVV10."}, {"quantity": "reaction energy to the lowest product found", "definition": "The same equation's energy, to the lowest product of a separate search over sites and conformers, which a learned potential proposed and DFT relaxed. No path to that product was calculated. This case's series take this value. Its route or site, before it relaxed: Ga(C₂H₅)₂ goes to the As atom and C₂H₅ to the In atom. In it As4 is bonded to As6, Ga125, In13 and In14; In14 is bonded to C126, As31, As27 and As4; Ga125 is bonded to C140, C133, As4 and As3; C126 is bonded to H132, H131, C127 and In14.", "eV": {"r²SCAN+rVV10": -1.48, "HSE06-D3(BJ)": -1.72, "rev-vdW-DF2": -1.2, "RPBE": -0.14}, "agreement": "The slab's 3 methods with dispersion agree on the sign, and span 0.52 eV, or 35% of r²SCAN+rVV10's value. RPBE, without dispersion, has the same sign as r²SCAN+rVV10."}], "rate_constants": {"about": "log₁₀ of rates in s⁻¹ over one saddle at one site, by harmonic transition-state theory. Each takes its method's energies, and r²SCAN+rVV10's quantum vibrations of the atoms that the zero-point terms cover, with those under 50 cm⁻¹ raised to that. The spread is that of the methods with dispersion. It isn't the whole error, since tunnelling, other paths, anharmonic motion and the other atoms' entropy are left out. None is given where a barrier is too low for the theory, or from a molecule that the method binds by under 3kT. They haven't been checked against measurements, and aren't rates of growth or etching.", "tables": [{"of": "Backwards from the path's end over the saddle.", "rates": [{"celsius": 400, "log10_per_second": {"r²SCAN+rVV10": 9.6, "HSE06-D3(BJ)": 8.9, "rev-vdW-DF2": 9.4, "RPBE": 8.4}, "spread_in_decades": 0.7}, {"celsius": 550, "log10_per_second": {"r²SCAN+rVV10": 10.1, "HSE06-D3(BJ)": 9.5, "rev-vdW-DF2": 10.0, "RPBE": 9.1}, "spread_in_decades": 0.6}, {"celsius": 700, "log10_per_second": {"r²SCAN+rVV10": 10.4, "HSE06-D3(BJ)": 10.0, "rev-vdW-DF2": 10.3, "RPBE": 9.6}, "spread_in_decades": 0.4}]}]}, "states": {"about": "All of these are r²SCAN+rVV10's, unless a key names another method. An atom's number is its place in the cell, and a bonded neighbour is any atom within about 1.3 times the sum of the covalent radii, which at a saddle can be a mere contact. Energies count from the surface before the step, with any arriving gas far away. An imaginary wavenumber is from DFT's curvature along a direction that the optimiser's model gave, so its size is a lower limit. Bader's charges are left out where their basins were doubtful, and on a slab with covalent bonds between like atoms, where their signs can mislead. Löwdin's are on another scale, and are too positive by the electrons that their orbitals miss, as their mean shows. A slab's gap and edges are those of the whole thin slab at its k-points, surface states and underside included, so they aren't the material's own. Those points omit Γ, so they can overstate even the slab's gap, and serve only to compare states. Where a molecule has no bound empty level, its LUMO is a state of its box. The dipole is the whole cell's, and is positive where its positive end is on top.", "in_order": [{"state": "the surface before the step", "is": "a minimum", "bonded_neighbours_Å": {"As4": "As6 2.48, In14 2.59, In13 2.71", "In14": "As4 2.59, As31 2.61, As27 2.65"}, "loewdin_charges_e": {"As4": -0.12, "In14": 0.36, "mean of all atoms": 0.03}, "gap_eV": {"r²SCAN+rVV10": 1.1, "HSE06-D3(BJ)": 1.47}, "band_edges_from_the_vacuum_eV": {"r²SCAN+rVV10": {"highest_filled": -5.26, "lowest_empty": -4.15}, "HSE06-D3(BJ)": {"highest_filled": -5.45, "lowest_empty": -3.98}}, "dipole_e_Å": -0.65}, {"state": "the arriving gas", "is": "a molecule of GaC₆H₁₅", "lengths_Å": {"Ga125–C126": 1.97}, "bonded_neighbours_Å": {"Ga125": "C133 1.97, C126 1.97, C140 1.97", "C126": "H131 1.09, H132 1.10, C127 1.53, Ga125 1.97"}, "loewdin_charges_e": {"Ga125": 0.89, "C126": -0.57, "mean of all atoms": 0.03}, "homo_lumo_gap_eV": {"r²SCAN+rVV10": 4.66, "HSE06-D3(BJ)": 5.38}}, {"state": "the path's start", "is": "a minimum", "energy_eV": -1.05, "lengths_Å": {"Ga125–As4": 2.65, "C126–In14": 2.53, "Ga125–C126": 2.19}, "bonded_neighbours_Å": {"As4": "As6 2.47, Ga125 2.65, In14 2.67, In13 2.71", "In14": "C126 2.53, As31 2.62, As27 2.67, As4 2.67, Ga125 2.84", "Ga125": "C140 1.97, C133 1.98, C126 2.19, As4 2.65, In14 2.84", "C126": "H132 1.09, H131 1.10, C127 1.53, Ga125 2.19, In14 2.53"}, "loewdin_charges_e": {"As4": -0.1, "In14": 0.41, "Ga125": 0.61, "C126": -0.52, "mean of all atoms": 0.03}, "gap_eV": {"r²SCAN+rVV10": 1.12, "HSE06-D3(BJ)": 1.49}, "dipole_e_Å": -0.44, "other_bonds_since_the_reactants": "In14–Ga125 formed"}, {"state": "the saddle", "is": "a saddle", "energy_eV": -1.03, "lengths_Å": {"Ga125–As4": 2.56, "C126–In14": 2.39, "Ga125–C126": 2.4}, "angles_deg": {"C126–Ga125–As4": 109, "Ga125–C126–In14": 73}, "imaginary_wavenumber_per_cm": 42, "bonded_neighbours_Å": {"As4": "As6 2.46, Ga125 2.56, In14 2.70, In13 2.70", "In14": "C126 2.39, As31 2.62, As27 2.68, As4 2.70, Ga125 2.85", "Ga125": "C140 1.96, C133 1.98, C126 2.40, As4 2.56, In14 2.85", "C126": "H132 1.09, H131 1.10, C127 1.53, In14 2.39, Ga125 2.40"}, "loewdin_charges_e": {"As4": -0.12, "In14": 0.4, "Ga125": 0.62, "C126": -0.53, "mean of all atoms": 0.03}, "gap_eV": {"r²SCAN+rVV10": 1.13, "HSE06-D3(BJ)": 1.5}, "dipole_e_Å": -0.32}, {"state": "the path's end", "is": "a minimum", "energy_eV": -1.4, "lengths_Å": {"Ga125–As4": 2.4, "C126–In14": 2.19, "Ga125–C126": 4.31}, "bonded_neighbours_Å": {"As4": "Ga125 2.40, As6 2.47, In13 2.69, In14 2.70", "In14": "C126 2.19, As31 2.64, As4 2.70, As27 2.71", "Ga125": "C140 1.96, C133 1.97, As4 2.40", "C126": "H132 1.09, H131 1.09, C127 1.52, In14 2.19"}, "loewdin_charges_e": {"As4": -0.11, "In14": 0.44, "Ga125": 0.68, "C126": -0.53, "mean of all atoms": 0.03}, "gap_eV": {"r²SCAN+rVV10": 1.13, "HSE06-D3(BJ)": 1.49}, "dipole_e_Å": -0.04}]}, "structures": {"about": "Positions in Å of the reacting groups and the atoms that hold them, with the vacuum along +z. The slab is periodic in its plane, so two bonded atoms may be printed a cell apart. The minima and saddles are r²SCAN+rVV10's.", "the path's start": "As4 8.57 7.44 16.17; As6 8.67 9.91 16.25; In13 6.50 6.67 14.60; In14 10.42 6.63 14.42; As27 10.87 4.28 13.22; As31 10.93 8.61 12.79; Ga125 10.83 6.53 17.23; C126 12.52 6.69 15.84; C127 13.34 5.52 16.40; H128 14.40 5.62 16.14; H129 13.29 5.46 17.49; H130 13.00 4.56 16.00; H131 12.75 6.75 14.77; H132 12.85 7.65 16.22; C133 10.34 4.65 17.60; C134 8.88 4.45 18.01; H135 8.69 3.42 18.35; H136 8.59 5.12 18.82; H137 8.20 4.64 17.18; H138 10.58 4.02 16.73; H139 11.01 4.32 18.40; C140 11.26 7.93 18.54; C141 10.26 8.01 19.69; H142 10.53 8.80 20.41; H143 9.25 8.23 19.33; H144 10.21 7.07 20.25; H145 12.27 7.71 18.92; H146 11.33 8.89 18.02", "the saddle": "As4 8.54 7.47 16.11; As6 8.66 9.93 16.24; In13 6.47 6.67 14.58; In14 10.53 6.62 14.50; As27 10.86 4.29 13.22; As31 10.95 8.59 12.81; Ga125 10.58 6.54 17.35; C126 12.48 6.59 15.88; C127 13.13 5.31 16.40; H128 14.22 5.35 16.30; H129 12.91 5.12 17.45; H130 12.80 4.43 15.84; H131 12.91 6.81 14.89; H132 12.75 7.47 16.46; C133 10.12 4.65 17.66; C134 8.65 4.45 18.03; H135 8.45 3.42 18.32; H136 8.35 5.10 18.85; H137 7.99 4.69 17.19; H138 10.38 4.05 16.78; H139 10.77 4.29 18.47; C140 11.19 7.94 18.59; C141 10.19 8.17 19.72; H142 10.53 8.95 20.41; H143 9.22 8.49 19.32; H144 10.02 7.26 20.31; H145 12.16 7.62 18.99; H146 11.37 8.86 18.03", "the path's end": "As4 8.63 7.47 15.83; As6 8.65 9.91 16.22; In13 6.42 6.68 14.51; In14 10.90 6.62 14.64; As27 10.87 4.30 13.24; As31 10.96 8.54 12.84; Ga125 8.52 6.46 18.01; C126 12.43 6.47 16.21; C127 11.84 6.10 17.56; H128 12.60 6.01 18.34; H129 11.14 6.87 17.92; H130 11.30 5.14 17.52; H131 13.15 5.72 15.87; H132 12.96 7.43 16.26; C133 8.28 4.51 17.83; C134 6.80 4.14 17.96; H135 6.66 3.06 17.90; H136 6.37 4.48 18.91; H137 6.20 4.59 17.16; H138 8.68 4.19 16.87; H139 8.87 4.01 18.60; C140 8.35 7.63 19.57; C141 6.99 8.34 19.54; H142 6.88 9.03 20.39; H143 6.86 8.93 18.63; H144 6.16 7.63 19.59; H145 8.47 7.05 20.48; H146 9.16 8.37 19.54"}, "run_times": ["relaxations with the learned potential PET-MAD and D3(BJ) (124 atoms): 26 s on 8 vCPUs (AMD EPYC).", "search for the step's paths with the learned potential PET-MAD and D3(BJ) (146 atoms): 3,550 s on 16 vCPUs (AMD EPYC).", "r²SCAN+rVV10 relaxation in our DFT code, with the learned potential PET-MAD choosing the steps, 7 runs (124 to 146 atoms): 107 to 454 s each on 16 vCPUs (AMD EPYC, Intel Xeon).", "r²SCAN+rVV10 single point in our DFT code, with a search for lower electronic states, 8 runs (124 to 146 atoms): 218 to 1,256 s each on 16 vCPUs (AMD EPYC, Intel Xeon).", "r²SCAN+rVV10 relaxation of a molecule in our DFT code, with the learned potential PET-MAD choosing the steps (22 atoms): 70 s on 8 vCPUs (AMD EPYC).", "r²SCAN+rVV10 single point of a molecule in our DFT code, with a search for lower electronic states (22 atoms): 33 s on 8 vCPUs (AMD EPYC).", "r²SCAN+rVV10 search for saddles and their ends in our DFT code, with the learned potential PET-MAD choosing the steps (146 atoms): 3,279 s on 16 vCPUs (Intel Xeon).", "a run of our DFT code that needed more memory, 2 runs (146 atoms): 280 to 1,364 s each on 16 vCPUs (AMD EPYC, Intel Xeon).", "r²SCAN+rVV10 single point in our DFT code, with a search for lower electronic states, 2 runs (146 atoms): 236 to 327 s each on 32 vCPUs (AMD EPYC 9755, Intel Xeon).", "search for the lowest product with the learned potential PET-MAD and D3(BJ) (146 atoms): 737 s on 16 vCPUs (AMD EPYC).", "rev-vdW-DF2 single point in our DFT code, with a search for lower electronic states, 2 runs (124 to 146 atoms): 139 to 187 s each on 16 vCPUs (AMD EPYC).", "RPBE single point in our DFT code, with a search for lower electronic states, 2 runs (124 to 146 atoms): 146 to 231 s each on 16 vCPUs (AMD EPYC).", "HSE06-D3(BJ) single point in our DFT code, with a search for lower electronic states (146 atoms): 53 s on one H100.", "rev-vdW-DF2 single point of a molecule in our DFT code, with a search for lower electronic states (22 atoms): 21 s on 8 vCPUs (AMD EPYC).", "RPBE single point of a molecule in our DFT code, with a search for lower electronic states (22 atoms): 14 s on 8 vCPUs (AMD EPYC).", "HSE06-D3(BJ) single point of a molecule in our DFT code, with a search for lower electronic states (22 atoms): 16 s on one H200.", "HSE06-D3(BJ) single point in our DFT code, with a search for lower electronic states (124 atoms): 46 s on one H200.", "rev-vdW-DF2 single points on 3 structures in our DFT code, with a search for lower electronic states (146 atoms): 986 s on 16 vCPUs (Intel Xeon).", "RPBE single points on 3 structures in our DFT code, with a search for lower electronic states (146 atoms): 541 s on 16 vCPUs (AMD EPYC).", "HSE06-D3(BJ) single points on 3 structures in our DFT code, with a search for lower electronic states (146 atoms): 145 s on one H100.", "r²SCAN+rVV10 force constants by finite differences in our DFT code, 4 runs (124 to 146 atoms): 1,673 to 8,721 s each on 16 vCPUs (Intel Xeon).", "r²SCAN+rVV10 force constants by finite differences in our DFT code (22 atoms): 732 s on 8 vCPUs (AMD EPYC)."]}